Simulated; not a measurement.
{"material": "amorphous Ge₄₈Se₃₂Te₂₀", "family": "selector and phase-change alloys", "design": {"base": "Ge", "second": "Te", "second_percent": 20, "third": "Se", "third_percent": 32, "fourth": null, "fourth_percent": 0}, "nominal_atomic_percent": {"Ge": 48.0, "Se": 32.0, "Te": 20.0}, "method": "One cell of this glass, which learned potentials quenched from the melt and DFT then relaxed. One cell's values scatter about the glass's. The melts were cooled under a load, which was chosen to bring six trial glasses near their measured densities. So fast a quench leaves more disorder than a real glass has, and the composition may really crystallise or unmix. VASP then calculated the cells in r²SCAN+rVV10 at one k-point, without spin. A cell counts as relaxed if no force is over 0.15 eV/Å. A learned potential proposes how the ions follow a strain or a field, and directions in which it slides are pinned. That can leave one cell's modulus a fifth too high. The moduli are Voigt's averages, an upper bound. Neighbours are counted within 0.4 Å of the sum of their covalent radii but not across four-membered rings, and their means are over the atoms. The mean bond length averages each kind of bond's median. The formation energy is from the elements' crystals and molecules, whose runs had their own cutoff and k-meshes, with no correction. The electrons' responses are plain r²SCAN's. The spectrum is of independent electrons on a finer mesh, with the empty bands raised by HSE06's shift. Tauc's line is fitted where α is 100,000 to 400,000 per cm. The index is at 1550 nm, from that spectrum alone. The index leaves out the defects' absorption, below the Tauc gap or under 0.25 eV in r²SCAN. A nearly gapless cell's index can be a fifth from the others'.", "check_against_measurements": {"summary": "Against measurements on chalcogenide films and glasses, this method's mean error, and its root-mean-square error in a change, were: density 3% low and 4% (32 cases, and 1 with no value); Young's modulus 14% low and 20% (32 cases); index 7% high and 11% (18 cases); dielectric constant κ 4% high and 24% (8 cases, and 2 with no value); Tauc gap 22% low and 29% (27 cases). Over amorphous materials of all sorts, they were 1% high and 2% for 50 bond lengths, and 1% high and 13% for 53 coordination numbers. Between like materials the Tauc gap did no better than predicting no change. There were too few cases to judge dielectric constant κ. No formation energy or thermal conductivity was compared.", "properties": {"density": {"bar": "met", "least_change_taken_as_resolved": "10%"}, "Young's modulus": {"bar": "missed, with an error in a change of 20%, against a bar of 13% and 44% for predicting no change", "least_change_taken_as_resolved": "22%"}, "refractive index": {"bar": "missed, with an error in a change of 11%, against a bar of 3.5% and 22% for predicting no change", "least_change_taken_as_resolved": "13%"}, "mean bond length": {"bar": "missed, with an error in a change of 2.7% among films, against a bar of 2% and 22% for predicting no change", "least_change_taken_as_resolved": "4%"}, "mean coordination number": {"bar": "missed, with an error in a change of 13% (15% among films), against a bar of 10% and 69% for predicting no change", "least_change_taken_as_resolved": "17%"}}, "failed": {"Tauc gap, between like materials": "an error in a change of 29%, against a bar of 9% and 24% for predicting no change"}}, "atoms_in_the_cell": {"Ge": 48, "Se": 32, "Te": 20}, "density_g_per_cm3": 4.999, "youngs_modulus_gpa": 24.658, "mean_coordination": 2.98, "mean_bond_length_angstrom": 2.579, "formation_energy_ev_per_atom": -0.05, "bulk_modulus_gpa": 17.911, "shear_modulus_gpa": 9.704, "failures": [], "structure_from_the_learned_potential": {"cubic_cell_side_angstrom": 14.143, "positions_angstrom": {"Ge": [[12.694, 5.985, 10.443], [13.872, 9.743, 2.136], [9.192, 6.779, 10.768], [1.841, 7.458, 8.631], [5.577, 2.422, 8.11], [2.339, 4.807, 13.994], [8.017, 10.138, 9.635], [9.533, 5.743, 3.292], [12.611, 8.809, 8.953], [11.526, 7.362, 3.592], [0.31, 10.116, 12.06], [6.475, 5.473, 12.622], [6.956, 1.355, 14.138], [1.094, 12.741, 9.149], [0.984, 13.576, 12.992], [12.547, 3.753, 6.002], [10.194, 11.052, 3.2], [13.449, 11.93, 1.182], [7.367, 4.364, 2.019], [5.052, 2.089, 4.222], [1.986, 3.427, 9.626], [7.054, 12.841, 2.837], [3.113, 1.892, 6.036], [8.88, 2.942, 9.851], [13.709, 1.689, 8.126], [6.58, 12.287, 12.747], [3.072, 11.287, 0.564], [10.914, 1.704, 3.634], [11.638, 13.832, 6.031], [14.027, 4.17, 2.427], [7.539, 13.861, 9.357], [4.765, 12.836, 6.732], [3.41, 10.643, 3.244], [8.945, 12.711, 13.557], [6.966, 10.634, 1.562], [3.49, 5.771, 7.788], [2.415, 4.135, 2.263], [9.596, 6.283, 8.397], [13.801, 3.378, 12.825], [11.064, 9.882, 7.206], [4.789, 6.927, 1.467], [10.173, 13.514, 9.806], [11.854, 3.088, 1.713], [4.439, 9.061, 7.074], [11.55, 9.612, 4.781], [3.631, 5.914, 3.601], [1.085, 10.317, 6.592], [1.544, 0.194, 4.933]], "Se": [[7.139, 6.589, 0.751], [10.26, 12.205, 7.581], [6.753, 0.204, 7.052], [12.532, 3.645, 10.859], [12.108, 8.334, 1.461], [0.02, 13.588, 6.93], [2.807, 9.123, 5.259], [5.872, 10.167, 13.647], [1.364, 13.074, 1.467], [8.593, 12.206, 4.546], [7.318, 8.147, 11.065], [14.12, 5.496, 13.938], [6.593, 1.8, 10.318], [12.733, 1.693, 14.085], [0.088, 8.093, 7.077], [5.396, 6.915, 6.972], [8.855, 4.638, 11.796], [8.838, 0.955, 12.752], [11.259, 1.689, 7.446], [5.667, 4.548, 3.995], [10.302, 3.901, 4.801], [13.025, 12.046, 12.994], [11.933, 5.779, 8.154], [13.731, 10.643, 4.424], [3.095, 9.447, 9.045], [9.163, 9.733, 1.475], [4.195, 4.646, 9.724], [0.856, 6.714, 10.676], [13.562, 10.896, 9.815], [2.418, 11.591, 12.173], [3.188, 1.92, 2.567], [5.831, 3.475, 0.013]], "Te": [[1.805, 8.782, 1.027], [11.355, 7.63, 11.947], [5.881, 11.907, 10.221], [9.849, 11.347, 11.382], [10.444, 5.044, 0.829], [4.674, 13.072, 3.975], [11.394, 13.141, 2.117], [9.007, 8.245, 6.823], [7.968, 4.414, 7.766], [3.696, 6.868, 13.121], [3.197, 1.127, 8.655], [4.883, 13.966, 13.818], [7.909, 1.209, 2.436], [6.356, 10.667, 6.682], [13.559, 0.304, 10.429], [13.753, 6.109, 4.227], [2.177, 2.67, 12.333], [5.593, 9.052, 3.126], [2.052, 4.317, 6.178], [13.737, 1.937, 4.187]]}}, "structure_relaxed_by_dft": {"cubic_cell_side_angstrom": 14.17, "positions_angstrom": {"Ge": [[12.672, 6.008, 10.443], [13.947, 9.726, 2.119], [9.117, 6.855, 10.71], [1.773, 7.451, 8.621], [5.576, 2.378, 8.1], [2.288, 4.815, 14.019], [7.973, 10.189, 9.628], [9.533, 5.919, 3.251], [12.588, 8.884, 8.998], [11.601, 7.38, 3.609], [0.263, 10.226, 12.036], [6.398, 5.485, 12.584], [7.135, 1.42, 0.054], [1.188, 12.866, 9.125], [1.132, 13.557, 13.113], [12.511, 3.731, 6.001], [10.145, 11.053, 3.16], [13.5, 11.93, 1.193], [7.492, 4.403, 1.92], [5.129, 2.065, 4.224], [1.926, 3.444, 9.619], [6.909, 12.954, 2.623], [3.211, 1.928, 6.088], [8.888, 2.959, 9.897], [13.719, 1.697, 8.061], [6.656, 12.234, 12.922], [3.205, 11.122, 0.53], [10.705, 1.833, 3.584], [11.654, 13.9, 5.959], [14.032, 4.06, 2.602], [7.6, 13.936, 9.501], [4.872, 12.801, 6.91], [3.588, 10.521, 3.277], [9.077, 12.726, 13.654], [6.934, 10.568, 1.712], [3.447, 5.778, 7.812], [2.396, 4.103, 2.305], [9.533, 6.316, 8.349], [13.773, 3.394, 12.844], [11.035, 9.914, 7.176], [4.867, 6.912, 1.423], [10.27, 13.508, 9.794], [11.844, 3.151, 1.727], [4.41, 9.076, 7.106], [11.532, 9.655, 4.743], [3.711, 5.876, 3.54], [1.053, 10.398, 6.603], [1.687, 0.241, 4.875]], "Se": [[7.148, 6.698, 0.55], [10.236, 12.25, 7.527], [6.834, 0.205, 7.153], [12.501, 3.666, 10.87], [12.206, 8.281, 1.461], [0.067, 13.61, 6.904], [2.768, 9.121, 5.277], [5.862, 10.099, 13.737], [1.441, 12.969, 1.511], [8.501, 12.202, 4.415], [7.195, 8.179, 10.985], [14.112, 5.516, 13.889], [6.599, 1.861, 10.381], [12.719, 1.72, 14.148], [0.016, 8.148, 7.107], [5.351, 6.919, 6.997], [8.84, 4.715, 11.768], [8.919, 0.935, 12.752], [11.245, 1.7, 7.404], [5.695, 4.504, 4.056], [10.241, 4.014, 4.754], [13.059, 12.216, 13.038], [11.875, 5.753, 8.174], [13.739, 10.702, 4.42], [3.062, 9.432, 9.073], [9.172, 9.755, 1.388], [4.135, 4.666, 9.768], [0.815, 6.715, 10.703], [13.585, 10.998, 9.752], [2.479, 11.566, 12.214], [3.216, 1.887, 2.593], [5.909, 3.489, 0.007]], "Te": [[1.853, 8.696, 1.045], [11.29, 7.647, 11.946], [5.917, 11.948, 10.353], [9.852, 11.366, 11.39], [10.396, 5.078, 0.81], [4.614, 12.928, 4.166], [11.505, 13.137, 2.283], [9.015, 8.218, 6.675], [7.912, 4.405, 7.779], [3.669, 6.837, 13.104], [3.183, 1.109, 8.719], [5.04, 14.015, 14.001], [8.089, 1.543, 2.503], [6.396, 10.587, 6.655], [13.746, 0.44, 10.458], [13.798, 6.081, 4.309], [2.121, 2.706, 12.35], [5.716, 8.808, 3.255], [1.996, 4.281, 6.238], [13.734, 1.868, 4.209]]}}, "run_times": ["melt and quench on a learned NEP in LAMMPS, and an anneal on PET-MAD-S 1.6, 6 runs (100 atoms): 723 to 1,436 s each on 4 vCPUs (AMD EPYC, Intel Xeon).", "r²SCAN+rVV10 relaxation in VASP, 6 runs (100 atoms): 403 to 737 s each on 16 vCPUs (AMD EPYC, Intel Xeon).", "r²SCAN response to a field in VASP, 3 runs (100 atoms): 1,287 to 2,384 s each on 16 vCPUs (AMD EPYC, Intel Xeon).", "r²SCAN+rVV10 force constants in VASP, 3 runs (100 atoms): 403 to 696 s each on 16 vCPUs (AMD EPYC).", "r²SCAN+rVV10 elastic constants in VASP, 6 runs (100 atoms): 512 to 1,371 s each on 16 vCPUs (AMD EPYC, Intel Xeon).", "HSE06 levels in VASP, 4 runs (100 atoms): 160 to 201 s each on 16 vCPUs (AMD EPYC, Intel Xeon).", "r²SCAN optical spectrum in VASP, 4 runs (100 atoms): 349 to 595 s each on 16 vCPUs (AMD EPYC, Intel Xeon).", "r²SCAN response to a field in VASP, with no result: 128 s on 16 vCPUs (Intel Xeon)."]}